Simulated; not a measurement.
{"formula": "Li3PaPu2Te6", "space_group": "C2/m", "property": "Bader charges", "method": {"name": "r²SCAN+rVV10, with Bader's analysis of the density", "program": "our DFT code", "known_error": "In our tests on over 100 crystals, our DFT code's and VASP's mean charges of an element differed by 0.01 e in the median, and by about 0.3 e at most, in perchlorates, where our DFT code's match a calculation with all the electrons."}, "notes": ["A Bader charge is not an oxidation state: in a salt it's usually smaller, and in an alloy it also counts how the atoms share the space.", "Our own script averages the atoms' charges, and gives any maximum of the density on a bond between two like atoms of a non-metal or metalloid to those atoms.", "Electrons between the atoms, as in an electride, count as an atom's unless the density has a maximum there.", "The values leave out spin–orbit coupling.", "The remaining notes are on the crystal's structure and ground state.", "Few compounds of Pa have been made, so a missing competing phase is likelier than usual.", "A partly filled 5f shell has several states in r²SCAN, and a calculation can end in one that is up to 0.1 eV per atom above the lowest, with another gap and another ranking of the magnetic orders. In our tests, r²SCAN's volumes for metals with moments on uranium, plutonium or americium ran from 6% too small to 15% too large.", "r²SCAN+rVV10 can give a metal moments that are too large, or that the real one lacks, and can choose the wrong order."], "caution": "The crystal's structure or ground state is in some doubt; see the notes after the results.", "values": {"mean_charges_e": {"Li": 0.91, "Pa": 1.87, "Pu": 1.5, "Te": -1.27}, "mean_basin_volumes_Å3": {"Li": 4.4, "Pa": 23.4, "Pu": 23.6, "Te": 45.6}}, "structure": {"cell": {"a": 7.681, "b": 13.265, "c": 7.461, "beta": 109.99}, "sites": [["Li", "2a", 0, 0, 0], ["Li", "4g", 0, 0.3343, 0], ["Pa", "2d", 0, 0.5, 0.5], ["Pu", "4h", 0, 0.1659, 0.5], ["Te", "4i", 0.2607, 0, 0.7591], ["Te", "8j", 0.2502, 0.3366, 0.7602]], "relaxed_in": "r²SCAN+rVV10", "starting_structure": "a calculated one from the Alexandria database"}, "ground_state": {"method": "r²SCAN+rVV10", "program": "our DFT code", "energy_above_hull_meV_per_atom": 25, "magnetic_order": "ferromagnetic"}, "notes_on_the_results": {"notes": ["The remaining notes are on the crystal's structure and ground state.", "The ground state's moments on protactinium and plutonium are the spins alone, without the orbital moments that spin–orbit coupling brings. The real moments on protactinium and plutonium, and their order, may be quite different, and in many such metals they vanish.", "The ground state's Fermi level lies less than 0.1 eV above a gap of about 0.3 eV, with 1 electron between them for every 12 atoms. DFT can miss strong correlation in the 5f bands of protactinium and plutonium, so the real states at the Fermi level may be quite different."]}, "run_times": {"this_property": ["Our DFT code, r²SCAN+rVV10 single point with Bader charges (12 atoms, 288 k-points, spin-polarised): 2.6 min on 16 vCPUs (AMD EPYC)."]}}